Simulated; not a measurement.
{"formula": "HfZrO4", "space_group": "Cmmm", "property": "a dopant's or impurity's charge states, levels and formation energy", "of": {"defect": "interstitial Pd"}, "series": ["Guests between the atoms in HfZrO4 (Cmmm)", "Pd between the atoms in different crystals"], "results": {"r²SCAN": {"method": {"name": "r²SCAN supercell at one k-point, searched from several starting structures in PBEsol, corrected for its size, and set against HSE06's band edges, with the energies of the states that are stable or nearly so from a larger supercell of 144 atoms", "program": "VASP 6.6.1 for the supercells and the alignment of the band edges, and our DFT code for the host's permittivities, gap in HSE06 and competing phases, with our own scripts for the search, the relaxations and the size correction", "known_error": "As it's run here, against 10 measured levels of interstitials (all in Si or Ge), this method was 0.08 eV off on average, or 7% of the gap (18% at worst), where guessing mid-gap is 27% off. Any that it didn't find in the gap (2) count as at its edge. That passed our mark. As it's run here, against 33 measured levels of 4d and 5d metals on a site (21 in Si or Ge), this method was 0.18 eV off on average, or 14% of the gap (35% at worst), and mostly too high, where guessing mid-gap is 26% off. Any that it didn't find in the gap (5) count as at its edge. That passed our mark. The tests of the method as it's run here weren't blind: the calculation, and our rules for which values count, were refined after results on those cases had been seen, though nothing was fitted to them. Formation energies were checked only for 8 interstitial 3d metals in Si, and were 0.43 eV (16%) from measured ones on average, and mostly too low.", "formation_energies": "They are VASP's, all lowered by 0.07 eV, which is our DFT code's difference from it on single points at a charge of +1, each with its own elements. That is because VASP's PAW files here are lighter. At a charge of +4 the shifted energy still lies about 0.11 eV above our DFT code's."}, "values": {"host_band_gap_in_HSE06_eV": 5.3, "stable_charges": [4, 3, 2, 1, 0, -2], "further_charges_may_be_stable": true, "transition_levels": [{"charges": "+4/+3", "above_valence_band_eV": 1.38, "below_conduction_band_eV": 3.91}, {"charges": "+3/+2", "above_valence_band_eV": 1.75, "below_conduction_band_eV": 3.55}, {"charges": "+2/+1", "above_valence_band_eV": 2.6, "below_conduction_band_eV": 2.7}, {"charges": "+1/0", "above_valence_band_eV": 2.8, "below_conduction_band_eV": 2.5}, {"charges": "0/-2", "above_valence_band_eV": 4.5, "below_conduction_band_eV": 0.8}], "formation_energy_with_fermi_level_at_valence_band_top_eV": {"+4": -4.75, "+3": -3.37, "+2": -1.62, "+1": 0.98, "0": 3.78, "-1": 8.53, "-2": 12.78}, "formation_energy_with_fermi_level_in_mid_gap_eV": 3.63, "growth_for_these_energies": {"favours_the_defect": "most", "chemical_potentials_from_elements_at_0_K_eV": {"Pd": 0.0}, "in_equilibrium_with": ["elemental Pd"]}, "unpaired_electrons": {"+4": 0, "+3": 1, "+2": 0, "+1": 1, "0": 0, "-2": 0}, "capture_of_a_carrier": {"charge_before": 2, "captures": "electron", "zero_phonon_line_eV": 2.7, "relaxation_energy_eV": 1.34, "mean_phonon_energy_meV": null, "huang_rhys_factor": null, "classical_barrier_to_nonradiative_capture_eV": null, "emission_peak_if_radiative_eV": 1.36, "emission_width_at_300_K_eV": 0.75}}, "bader_charges": {"method": "Bader's partition of r²SCAN's density in our DFT code, on VASP's structures and spins, in units of e. They are usually much smaller than formal charges.", "by_the_cell's_charge": {"+4": {"guest": 1.38, "nearest_neighbours": [{"element": "O", "count": 6, "mean_charge": -1.19, "in_the_perfect_crystal": -1.36}]}, "+3": {"guest": 1.12, "nearest_neighbours": [{"element": "O", "count": 6, "mean_charge": -1.24, "in_the_perfect_crystal": -1.36}]}, "+2": {"guest": 0.78, "nearest_neighbours": [{"element": "O", "count": 4, "mean_charge": -1.25, "in_the_perfect_crystal": -1.37}]}, "+1": {"guest": 0.43, "nearest_neighbours": [{"element": "O", "count": 4, "mean_charge": -1.3, "in_the_perfect_crystal": -1.37}]}, "0": {"guest": 0.05, "nearest_neighbours": [{"element": "Hf", "count": 2, "mean_charge": 2.67, "in_the_perfect_crystal": 2.75}, {"element": "Zr", "count": 2, "mean_charge": 2.63, "in_the_perfect_crystal": 2.72}, {"element": "O", "count": 4, "mean_charge": -1.31, "in_the_perfect_crystal": -1.37}]}, "−2": {"guest": -0.65, "nearest_neighbours": [{"element": "Hf", "count": 2, "mean_charge": 2.57, "in_the_perfect_crystal": 2.75}, {"element": "Zr", "count": 1, "mean_charge": 2.47, "in_the_perfect_crystal": 2.71}, {"element": "O", "count": 3, "mean_charge": -1.34, "in_the_perfect_crystal": -1.37}]}}}, "second_code": {"method": "Our DFT code repeated the stable states in r²SCAN as single points on VASP's structures and spins, with its own PAW files and its own energies of the elements. It then searched each for a lower electronic state, with the spin free and the atoms held. The structures, the band edges, any change in a larger supercell and any hydrogen-like estimate are taken from the first calculation, so those aren't checked.", "levels_above_valence_band": {"(+4/+3)": {"VASP_eV": 1.38, "dft_eV": 1.44, "difference_as_percent_of_the_gap": 1.0}, "(+3/+2)": {"VASP_eV": 1.75, "dft_eV": 1.79, "difference_as_percent_of_the_gap": 0.8}, "(+2/+1)": {"VASP_eV": 2.6, "dft_eV": 2.61, "difference_as_percent_of_the_gap": 0.3}, "(+1/0)": {"VASP_eV": 2.8, "dft_eV": 2.83, "difference_as_percent_of_the_gap": 0.5}, "(0/−2)": {"VASP_eV": 4.5, "dft_eV": 4.52, "difference_as_percent_of_the_gap": 0.4}}, "formation_energy_from_the_elements_in_mid_gap": {"VASP_eV": 3.7, "dft_eV": 3.63, "difference_as_percent": -2.0}, "search_by_charge": {"+4": "It found no state more than 0.05 eV lower.", "+3": "It found no state more than 0.05 eV lower.", "+2": "It found no state more than 0.05 eV lower.", "+1": "It found no state more than 0.05 eV lower.", "0": "It found no state more than 0.05 eV lower.", "−2": "It found no state more than 0.05 eV lower."}}, "g0w0": {"method": "Our DFT code ran G₀W₀ from r²SCAN, without spin–orbit coupling, on the host's own cell, with a k-mesh of 5×3×3, and on the defect's closed shells, with the supercell's 72 sites and one k-point. A closed shell's quasiparticle gives the level with the atoms held, and our own code corrects that for the cell's size, taking its charge as a point. VASP's energy of the relaxation that follows is added where an electron leaves, and subtracted where one arrives. A level that takes several electrons at once is the mean of its steps. These levels weren't converged in the cell's size or checked against measurements, and a d or f level can depend strongly on the functional from which G₀W₀ starts.", "host's_gap_eV": 5.73, "levels": {"(+4/+3)": {"r²SCAN's_level_as_percent_of_HSE06's_gap": 26, "G₀W₀'s_level_above_its_valence_band_eV": 1.36, "as_percent_of_its_gap": 24, "steps": [{"from_charge": 4, "to_charge": 3, "G₀W₀'s_level_with_the_atoms_held_eV": 2.56, "r²SCAN's_relaxation_energy_eV": 1.22, "change_in_a_larger_supercell_eV": 0.03}]}, "(+3/+2)": {"r²SCAN's_level_as_percent_of_HSE06's_gap": 33, "G₀W₀'s_level_above_its_valence_band_eV": 1.76, "as_percent_of_its_gap": 31, "steps": [{"from_charge": 2, "to_charge": 3, "G₀W₀'s_level_with_the_atoms_held_eV": 0.6, "r²SCAN's_relaxation_energy_eV": 1.1, "change_in_a_larger_supercell_eV": 0.06}]}, "(+2/+1)": {"r²SCAN's_level_as_percent_of_HSE06's_gap": 49, "G₀W₀'s_level_above_its_valence_band_eV": 2.6, "as_percent_of_its_gap": 45, "steps": [{"from_charge": 2, "to_charge": 1, "G₀W₀'s_level_with_the_atoms_held_eV": 3.98, "r²SCAN's_relaxation_energy_eV": 1.34, "change_in_a_larger_supercell_eV": -0.04}]}, "(+1/0)": {"r²SCAN's_level_as_percent_of_HSE06's_gap": 53, "G₀W₀'s_level_above_its_valence_band_eV": 2.98, "as_percent_of_its_gap": 52, "steps": [{"from_charge": 0, "to_charge": 1, "G₀W₀'s_level_with_the_atoms_held_eV": 1.84, "r²SCAN's_relaxation_energy_eV": 1.16, "change_in_a_larger_supercell_eV": -0.02}]}, "(0/−2)": {"r²SCAN's_level_as_percent_of_HSE06's_gap": 85, "G₀W₀'s_level_above_its_valence_band_eV": 4.78, "as_percent_of_its_gap": 83, "steps": [{"from_charge": 0, "to_charge": -1, "G₀W₀'s_level_with_the_atoms_held_eV": 5.7, "r²SCAN's_relaxation_energy_eV": 0.55}, {"from_charge": -2, "to_charge": -1, "G₀W₀'s_level_with_the_atoms_held_eV": 3.25, "r²SCAN's_relaxation_energy_eV": 1.1, "change_in_a_larger_supercell_eV": 0.06}]}}}}, "HSE06": {"method": {"name": "HSE06 supercell at one k-point, with the atoms relaxed from where r²SCAN left them after a search in PBEsol, and corrected for its size, with r²SCAN's changes of energy in a larger supercell of 144 atoms", "program": "Our DFT code, after the semilocal runs in VASP 6.6.1, with our own scripts for the search, the relaxations and the size correction", "known_error": "As it's run here, against 9 measured levels of interstitials (all in Si or Ge), this method was 0.13 eV off on average, or 12% of the gap (28% at worst), where guessing mid-gap is 26% off. Any that it didn't find in the gap (2) count as at its edge. That missed our pass mark, since it lacked over a fifth of the levels. It gave no value for 1 more. As it's run here, against 33 measured levels of 4d and 5d metals on a site (21 in Si or Ge), this method was 0.12 eV off on average, or 10% of the gap (32% at worst), and mostly too high, where guessing mid-gap is 26% off. Any that it didn't find in the gap (6) count as at its edge. That passed our mark. The tests of the method as it's run here weren't blind: the calculation, and our rules for which values count, were refined after results on those cases had been seen, though nothing was fitted to them."}, "values": {"host_band_gap_eV": 5.36, "stable_charges": [4, 3, 2, 1, 0, -2], "further_charges_may_be_stable": true, "transition_levels": [{"charges": "+4/+3", "above_valence_band_eV": 1.31, "below_conduction_band_eV": 4.05}, {"charges": "+3/+2", "above_valence_band_eV": 1.64, "below_conduction_band_eV": 3.72}, {"charges": "+2/+1", "above_valence_band_eV": 2.59, "below_conduction_band_eV": 2.76}, {"charges": "+1/0", "above_valence_band_eV": 2.93, "below_conduction_band_eV": 2.43}, {"charges": "0/-2", "above_valence_band_eV": 4.73, "below_conduction_band_eV": 0.63}], "capture_of_a_carrier": {"charge_before": 2, "captures": "electron", "zero_phonon_line_eV": 2.76, "relaxation_energy_eV": 1.5, "mean_phonon_energy_meV": null, "huang_rhys_factor": null, "classical_barrier_to_nonradiative_capture_eV": null, "emission_peak_if_radiative_eV": 1.26, "emission_width_at_300_K_eV": 0.81}}}, "DD-RSH-CAM": {"method": {"name": "DD-RSH-CAM supercell at one k-point, with the atoms relaxed from where r²SCAN left them after a search in PBEsol, and corrected for its size, with r²SCAN's changes of energy in a larger supercell of 144 atoms", "program": "Our DFT code, after the semilocal runs in VASP 6.6.1, with our own scripts for the search, the relaxations and the size correction", "known_error": "As it's run here, against 9 measured levels of interstitials (all in Si or Ge), this method was 0.23 eV off on average, or 20% of the gap (54% at worst), and mostly too high, where guessing mid-gap is 26% off. Any that it didn't find in the gap (2) count as at its edge. That missed our pass mark, since it lacked over a fifth of the levels. It gave no value for 1 more. As it's run here, against 31 measured levels of 4d and 5d metals on a site (21 in Si or Ge), this method was 0.17 eV off on average, or 13% of the gap (32% at worst), and mostly too high, where guessing mid-gap is 25% off. Any that it didn't find in the gap (6) count as at its edge. That passed our mark. It gave no value for 2 more. The tests of the method as it's run here weren't blind: the calculation, and our rules for which values count, were refined after results on those cases had been seen, though nothing was fitted to them."}, "values": {"host_band_gap_eV": 6.52, "stable_charges": [4, 3, 2, 1, 0, -2], "further_charges_may_be_stable": true, "transition_levels": [{"charges": "+4/+3", "above_valence_band_eV": 1.86, "below_conduction_band_eV": 4.66}, {"charges": "+3/+2", "above_valence_band_eV": 2.34, "below_conduction_band_eV": 4.18}, {"charges": "+2/+1", "above_valence_band_eV": 3.22, "below_conduction_band_eV": 3.3}, {"charges": "+1/0", "above_valence_band_eV": 3.88, "below_conduction_band_eV": 2.64}, {"charges": "0/-2", "above_valence_band_eV": 5.62, "below_conduction_band_eV": 0.9}], "capture_of_a_carrier": {"charge_before": 2, "captures": "electron", "zero_phonon_line_eV": 3.3, "relaxation_energy_eV": 1.61, "mean_phonon_energy_meV": null, "huang_rhys_factor": null, "classical_barrier_to_nonradiative_capture_eV": null, "emission_peak_if_radiative_eV": 1.69, "emission_width_at_300_K_eV": 0.85}}}}, "agreement": "The functionals r²SCAN, HSE06 and DD-RSH-CAM agree that this defect can turn positive (a donor level) or negative (an acceptor level), and that it is stable at a charge of +4, +3, +2, +1, 0 and −2. A level counts here however deep it is, and needn't dope the crystal. Further charges may be stable in each. Of the levels that can be compared, (+1/0) differs most: r²SCAN, HSE06 and DD-RSH-CAM put it 53%, 55% and 60% of the way up their gaps, and differ by 7% of the gap. These results aren't independent: the hybrids start from r²SCAN's structures and spins, or from each other's, and try no other charge, and r²SCAN takes HSE06's band edges.", "formation_energy_from_the_elements_in_mid_gap": {"about": "The guest comes from its element at 0 K, and any atom that it replaces returns to its own, so no compound limits their chemical potentials. The Fermi level is in the middle of HSE06's gap, and each method has its own lowest charge there. The elements have r²SCAN's structures and magnetic orders in each method, but for weak moments and moves worth under 0.05 eV, and any change that r²SCAN found in a larger supercell is added in each. Unless it's noted otherwise, the r²SCAN and rev-vdW-DF2 values are VASP's, shifted by our DFT code's difference from it on single points in r²SCAN. The HSE06 value comes from the same code and supercells as its levels, with no dispersion forces. The rev-vdW-DF2 value comes from single points in VASP on r²SCAN's structures and spins, at each charge within 0.5 eV of the lowest in r²SCAN. HSE06's and rev-vdW-DF2's formation energies haven't been checked against measurements. The charge in mid-gap is +1 in r²SCAN, +1 in HSE06, 0 in rev-vdW-DF2. HSE06's value rests on elemental Pd, and a hybrid is poorly suited to a metal with partly filled d bands.", "r²SCAN": {"program": "VASP, shifted towards our DFT code", "charge": 1, "energy_eV": 3.63}, "HSE06": {"program": "our DFT code", "charge": 1, "energy_eV": 3.37, "by_charge_with_fermi_level_at_valence_band_top_eV": {"+4": -4.86, "+3": -3.55, "+2": -1.9, "+1": 0.69, "0": 3.62, "−2": 13.08}}, "rev-vdW-DF2": {"program": "VASP, shifted towards our DFT code", "charge": 0, "energy_eV": 3.59}, "agreement": {"on_the_sign": "they agree", "spread_eV": 0.26, "spread_as_percent_of_the_mean_size": 7}}, "explaining_quantities": {"about": "These are for the first supercell, and the charges that came out stable, except those whose energy is only an estimate. Each functional relaxes from the last one's structure, and stops once it's predicted to gain under 8 meV more (16 in r²SCAN, after its first step), so distances may be a few hundredths of an Å off its own minimum, or still the last one's. One k-point can split bonds that should be equal, by as much as 6% for a soft centre in a narrow gap, and so a splitting of that size doesn't show a real distortion. A guest's move off its site may be false too. Orbitals are Kohn–Sham ones at the supercell's one k-point, which misses the band edges, and count from that functional's own valence-band top with no correction for the cell's charge, so they aren't transition levels. The nearest atoms needn't all be bonded.", "host_band_edges_on_r²SCAN's_structure_with_the_mean_potentials_aligned": {"r²SCAN": {"valence_band_top_eV": 0.0, "conduction_band_bottom_eV": 4.17}, "HSE06": {"valence_band_top_eV": -0.7, "conduction_band_bottom_eV": 4.59}}, "host_static_permittivity_in_r²SCAN_principal_values": [27.3, 30.3, 32.2], "r²SCAN": {"moments_and_shares": "within VASP's atomic spheres", "by_charge": {"+4": {"no_atom_moved_in_this_functional": true, "nearest_atoms_Å": {"O": [1.97, 1.97, 2.04, 2.04, 2.04, 2.04]}, "largest_move_of_a_host_atom_Å": 0.44, "the_cell's_moment_μB": 0, "highest_filled_orbital": {"eV": -0.26, "percent_on_the_guest": 1}, "lowest_empty_orbital": {"eV": 1.51, "percent_on_the_guest": 52}}, "+3": {"no_atom_moved_in_this_functional": true, "nearest_atoms_Å": {"O": [1.97, 1.97, 2.18, 2.18, 2.19, 2.19]}, "largest_move_of_a_host_atom_Å": 0.39, "the_cell's_moment_μB": 1, "moment_on_the_guest_μB": 0.57, "highest_filled_orbital": {"eV": 0.59, "percent_on_the_guest": 50}, "lowest_empty_orbital": {"eV": 1.79, "percent_on_the_guest": 61}}, "+2": {"nearest_atoms_Å": {"O": [1.98, 1.98, 2.11, 2.11]}, "largest_move_of_a_host_atom_Å": 0.34, "the_cell's_moment_μB": 0, "highest_filled_orbital": {"eV": 0.89, "percent_on_the_guest": 61}, "lowest_empty_orbital": {"eV": 2.68, "percent_on_the_guest": 58}}, "+1": {"no_atom_moved_in_this_functional": true, "nearest_atoms_Å": {"O": [2.04, 2.05, 2.37, 2.37, 2.53, 2.53]}, "largest_move_of_a_host_atom_Å": 0.3, "the_cell's_moment_μB": 1, "moment_on_the_guest_μB": 0.65, "highest_filled_orbital": {"eV": 1.6, "percent_on_the_guest": 57}, "lowest_empty_orbital": {"eV": 2.78, "percent_on_the_guest": 64}}, "0": {"nearest_atoms_Å": {"O": [2.2, 2.21, 2.21, 2.21], "Zr": [2.66, 2.68], "Hf": [2.67, 2.67]}, "largest_move_of_a_host_atom_Å": 0.3, "the_cell's_moment_μB": 0, "highest_filled_orbital": {"eV": 1.71, "percent_on_the_guest": 64}, "lowest_empty_orbital": {"eV": 4.23, "percent_on_the_guest": 12}}, "-2": {"nearest_atoms_Å": {"O": [2.23, 2.29, 2.4, 2.77], "Hf": [2.51, 2.63], "Zr": [2.54]}, "largest_move_of_a_host_atom_Å": 1.14, "the_cell's_moment_μB": 0, "highest_filled_orbital": {"eV": 2.67, "percent_on_the_guest": 28}, "lowest_empty_orbital": {"eV": 4.29, "percent_on_the_guest": 2}}}}, "HSE06": {"moments_and_shares": "Hirshfeld's and Voronoi's, in our DFT code", "by_charge": {"+4": {"nearest_atoms_Å": {"O": [1.95, 1.95, 2.02, 2.02, 2.02, 2.02]}, "largest_move_of_a_host_atom_Å": 0.42, "the_cell's_moment_μB": 0, "highest_filled_orbital": {"eV": -0.27, "percent_on_the_guest": 0}, "lowest_empty_orbital": {"eV": 2.92, "percent_on_the_guest": 45}}, "+3": {"nearest_atoms_Å": {"O": [1.94, 1.94, 2.17, 2.17, 2.18, 2.18]}, "largest_move_of_a_host_atom_Å": 0.38, "the_cell's_moment_μB": 1, "moment_on_the_guest_μB": 0.58, "highest_filled_orbital": {"eV": 0.54, "percent_on_the_guest": 37}, "lowest_empty_orbital": {"eV": 3.15, "percent_on_the_guest": 54}}, "+2": {"nearest_atoms_Å": {"O": [1.96, 1.96, 2.09, 2.09]}, "largest_move_of_a_host_atom_Å": 0.33, "the_cell's_moment_μB": 0, "highest_filled_orbital": {"eV": 0.82, "percent_on_the_guest": 47}, "lowest_empty_orbital": {"eV": 4.17, "percent_on_the_guest": 51}}, "+1": {"nearest_atoms_Å": {"O": [2.05, 2.05, 2.35, 2.35, 2.5, 2.5]}, "largest_move_of_a_host_atom_Å": 0.3, "the_cell's_moment_μB": 1, "moment_on_the_guest_μB": 0.66, "highest_filled_orbital": {"eV": 1.72, "percent_on_the_guest": 46}, "lowest_empty_orbital": {"eV": 4.43, "percent_on_the_guest": 56}}, "0": {"nearest_atoms_Å": {"O": [2.2, 2.2, 2.2, 2.21], "Zr": [2.65, 2.67], "Hf": [2.67, 2.67]}, "largest_move_of_a_host_atom_Å": 0.29, "the_cell's_moment_μB": 0, "highest_filled_orbital": {"eV": 1.76, "percent_on_the_guest": 55}, "lowest_empty_orbital": {"eV": 5.4, "percent_on_the_guest": 10}}, "-2": {"nearest_atoms_Å": {"O": [2.22, 2.27, 2.38], "Hf": [2.53, 2.62], "Zr": [2.55]}, "largest_move_of_a_host_atom_Å": 1.14, "the_cell's_moment_μB": 0, "highest_filled_orbital": {"eV": 3.33, "percent_on_the_guest": 25}, "lowest_empty_orbital": {"eV": 5.44, "percent_on_the_guest": 2}}}}, "DD-RSH-CAM": {"moments_and_shares": "Hirshfeld's and Voronoi's, in our DFT code", "by_charge": {"+4": {"nearest_atoms_Å": {"O": [1.94, 1.94, 2.01, 2.01, 2.01, 2.01]}, "largest_move_of_a_host_atom_Å": 0.41, "the_cell's_moment_μB": 0, "highest_filled_orbital": {"eV": -0.28, "percent_on_the_guest": 0}, "lowest_empty_orbital": {"eV": 4.28, "percent_on_the_guest": 45}}, "+3": {"nearest_atoms_Å": {"O": [1.94, 1.94, 2.16, 2.16, 2.17, 2.17]}, "largest_move_of_a_host_atom_Å": 0.37, "the_cell's_moment_μB": 1, "moment_on_the_guest_μB": 0.62, "highest_filled_orbital": {"eV": 0.34, "percent_on_the_guest": 31}, "lowest_empty_orbital": {"eV": 4.58, "percent_on_the_guest": 47}}, "+2": {"nearest_atoms_Å": {"O": [1.95, 1.95, 2.09, 2.09]}, "largest_move_of_a_host_atom_Å": 0.32, "the_cell's_moment_μB": 0, "highest_filled_orbital": {"eV": 0.75, "percent_on_the_guest": 44}, "lowest_empty_orbital": {"eV": 5.65, "percent_on_the_guest": 50}}, "+1": {"nearest_atoms_Å": {"O": [2.05, 2.05, 2.35, 2.35, 2.49, 2.49]}, "largest_move_of_a_host_atom_Å": 0.29, "the_cell's_moment_μB": 1, "moment_on_the_guest_μB": 0.71, "highest_filled_orbital": {"eV": 1.54, "percent_on_the_guest": 42}, "lowest_empty_orbital": {"eV": 6.04, "percent_on_the_guest": 52}}, "0": {"nearest_atoms_Å": {"O": [2.19, 2.2, 2.2, 2.2], "Zr": [2.65, 2.67], "Hf": [2.67, 2.67]}, "largest_move_of_a_host_atom_Å": 0.28, "the_cell's_moment_μB": 0, "highest_filled_orbital": {"eV": 1.88, "percent_on_the_guest": 55}, "lowest_empty_orbital": {"eV": 6.58, "percent_on_the_guest": 9}}, "-2": {"nearest_atoms_Å": {"O": [2.22, 2.27, 2.38, 2.77], "Hf": [2.52, 2.62], "Zr": [2.53]}, "largest_move_of_a_host_atom_Å": 1.14, "the_cell's_moment_μB": 0, "highest_filled_orbital": {"eV": 3.79, "percent_on_the_guest": 26}, "lowest_empty_orbital": {"eV": 6.6, "percent_on_the_guest": 2}}}}}, "structure": {"host": {"relaxed_in": "r²SCAN", "relaxed_by": "our DFT code", "cell": {"a": 6.855, "b": 6.871, "c": 3.238}, "sites": [["Hf", "2a", 0, 0, 0], ["Zr", "2c", 0.5, 0, 0.5], ["O", "4g", 0.3043, 0, 0], ["O", "4j", 0, 0.1935, 0.5]], "starting_structure": "a calculated one from the Materials Project"}, "defect_in_r²SCAN": {"supercell_vectors_Å": [[6.855, -6.871, 0.0], [-6.855, -6.871, 0.0], [0.0, 0.0, -9.715]], "the_16_nearest_atoms_from_the_guest_by_charge_Å": {"+4": [["O", 1.93, -0.39, 0.0], ["O", -1.93, 0.39, 0.0], ["O", 0.37, 1.47, -1.36], ["O", -0.37, -1.47, 1.36], ["O", 0.37, 1.48, 1.36], ["O", -0.37, -1.48, -1.36], ["Zr", -2.11, -1.89, 0.0], ["Zr", 2.12, 1.89, 0.0], ["Hf", 1.81, -1.85, 1.66], ["Hf", 1.81, -1.85, -1.66], ["Hf", -1.81, 1.85, -1.66], ["Hf", -1.81, 1.85, 1.66], ["O", 1.7, -3.06, 0.0], ["O", -1.7, 3.06, 0.0], ["O", 1.7, -0.44, 3.21], ["O", 1.7, -0.44, -3.21]], "+3": [["O", 1.93, -0.38, 0.0], ["O", -1.93, 0.38, 0.0], ["O", 0.39, 1.59, 1.45], ["O", -0.39, -1.59, -1.45], ["O", 0.39, 1.59, -1.45], ["O", -0.39, -1.6, 1.45], ["Zr", -2.06, -1.9, 0.0], ["Zr", 2.06, 1.9, 0.0], ["Hf", 1.77, -1.83, 1.66], ["Hf", -1.77, 1.83, 1.66], ["Hf", -1.77, 1.83, -1.66], ["Hf", 1.78, -1.83, -1.66], ["O", -1.7, 3.05, 0.0], ["O", 1.7, -3.05, 0.0], ["O", -1.7, 0.42, 3.2], ["O", -1.7, 0.42, -3.2]], "+2": [["O", 1.94, -0.38, 0.01], ["O", -1.94, 0.38, -0.01], ["O", -0.35, -1.54, -1.4], ["O", 0.35, 1.54, 1.4], ["O", 0.42, 1.91, -1.63], ["O", -0.42, -1.91, 1.64], ["Zr", -1.98, -1.9, 0.07], ["Zr", 1.99, 1.91, -0.05], ["Hf", 1.7, -1.82, 1.66], ["Hf", -1.71, 1.83, -1.66], ["Hf", 1.8, -1.79, -1.65], ["Hf", -1.79, 1.79, 1.66], ["O", 1.71, -3.04, -0.01], ["O", -1.72, 3.04, 0.02], ["O", -1.67, 0.42, -3.2], ["O", 1.66, -0.41, 3.21]], "+1": [["O", 0.34, 2.02, 0.0], ["O", -0.34, -2.02, 0.0], ["O", 1.74, -0.42, 1.55], ["O", -1.74, 0.42, -1.55], ["O", 1.88, -0.44, -1.63], ["O", -1.88, 0.44, 1.63], ["Hf", 1.87, -1.94, -0.03], ["Hf", -1.87, 1.94, 0.03], ["Zr", -1.77, -1.71, 1.64], ["Zr", 1.77, 1.71, -1.64], ["Zr", 1.76, 1.75, 1.65], ["Zr", -1.76, -1.75, -1.65], ["O", -3.05, -1.71, -0.01], ["O", 3.05, 1.71, 0.01], ["O", -0.36, -1.69, 3.2], ["O", 0.36, 1.69, -3.2]], "0": [["O", -0.35, -2.0, -0.86], ["O", -1.97, 0.42, 0.89], ["O", 1.99, -0.4, 0.88], ["O", 0.37, 2.01, -0.86], ["Zr", -1.78, -1.79, 0.85], ["Hf", -1.78, 1.81, -0.82], ["Hf", 1.8, -1.79, -0.82], ["Zr", 1.79, 1.8, 0.84], ["O", -1.76, 0.42, -2.42], ["O", 1.77, -0.4, -2.42], ["O", -0.35, -1.75, 2.45], ["O", 0.37, 1.77, 2.45], ["Zr", -1.71, -1.72, -2.42], ["Zr", 1.73, 1.74, -2.42], ["Hf", 1.74, -1.73, 2.45], ["Hf", -1.73, 1.75, 2.45]], "-2": [["O", 1.94, 0.18, -1.09], ["O", 0.44, -2.16, 0.62], ["O", -2.01, -0.65, -1.13], ["Hf", 1.69, 1.74, 0.64], ["Zr", -1.71, 1.58, -1.02], ["Hf", -1.72, -1.89, 0.64], ["O", -0.56, 2.64, 0.61], ["Zr", 1.89, -1.96, -1.02], ["O", 1.89, 0.23, 2.26], ["Zr", -1.59, 1.46, 2.1], ["O", -1.94, -0.65, 2.34], ["O", -0.35, 1.56, -2.67], ["O", 0.38, -1.92, -2.56], ["Zr", 1.79, -1.86, 2.22], ["O", -3.08, 1.52, 0.61], ["Hf", 1.72, 1.53, -2.63]]}}}, "notes": {"on all the methods": ["Charges from +4 to −2 were calculated, in a supercell of 72 atoms whose images lie 9.7 Å apart. There, at one mean-value k-point, away from Γ, VASP relaxed 214 defect structures with PBEsol, and then, with r²SCAN, the best at each charge that the defect held. A relaxation stops, often at its first step in the second functional, once it is predicted to gain under 4 meV more in the first or 8 meV in the second (16 after its first step), and that gain is counted. One that runs out of steps may have up to 50 meV left. The size correction (after Kumagai and Oba) uses a static permittivity of 27 to 32 by axis. Of the structures in PBEsol, 160 began from random places, at charges of +4, +3, +2, +1, 0, −1 and −2, and one of these came to no usable end. An earlier best structure at each such charge was also relaxed further in PBEsol, towards a tolerance of 0.2 meV. Where PBEsol left other forms near the best there, the lowest few were relaxed in r²SCAN too. Last, twelve in PBEsol began from the best structure of a nearby charge. That stage, with its finds carried to nearby charges, lowered the first supercell's own state by 0.08 eV at +2. Since the first supercell's size can decide between close structures, five more of them, at charges of +2, +1 and −2, were relaxed in r²SCAN in a larger one too. No clearly lower state came of that.", "No charge more positive than +4 was calculated, though it may reach one, so a level may be missing, and the formation energy too high.", "Only its likeliest places and some random ones were calculated, so a lower one may have been missed.", "A guest that takes a host atom's site, and leaves that atom between the others, can count as this defect too, but the search often misses such forms. The values aren't compared with those of the two as separate defects, which may cost less.", "Only the nearest neighbours are listed, so longer bonds may be left out.", "Every value leaves out spin–orbit coupling, which in r²SCAN hardly changes the host's gap.", "The host was relaxed with its symmetry kept. On a coarser k-mesh that both codes took, VASP's gap with the supercell's PAW files differs from our DFT code's in HSE06 by −0.014 eV (−0.3%), and in DD-RSH-CAM by −0.007 eV (−0.1%).", "DD-RSH-CAM's share of exact exchange comes from the electronic permittivity in r²SCAN, and wasn't made self-consistent. Fitted to the screening in the random-phase approximation on r²SCAN's bands, its inverse range is 1.44 Å⁻¹.", "The search can still miss a lower structure. In 91 settled defects of a random sample, twelve further random starting structures at each charge that they held lowered the least energy at some Fermi level by over 0.1 eV in 11, in r²SCAN's first supercell. The median of those falls was 0.4 eV (17% of the gap), and the largest 1.9 eV. Counting unstable charges too, 27 of 424 states fell by over 0.1 eV. This record's search had one more round than was tested there, and how often that still misses a structure wasn't measured.", "At a charge of +2, the search's last stage replaced its earlier state, for a gain of under 0.5 eV. That earlier state could still be the lower in a larger supercell or a hybrid.", "To scale any error here, 0.1 eV is 1.9% of this crystal's gap in HSE06. The tests and other runs of ours that the methods' notes cite mostly used earlier builds of the programs."], "on r²SCAN": ["Aligned by the mean electrostatic potential, HSE06's valence-band top lies 0.70 eV below r²SCAN's, and its conduction-band bottom 0.42 eV above r²SCAN's, whose gap is 4.17 eV with the supercell's settings. Unless it is said below, a deep level stays put while those edges move, so its depth changes by that edge's shift.", "With r²SCAN, VASP also relaxed the states that are stable or nearly so in a larger supercell, of 144 atoms whose images lie 13.7 Å apart, and corrected them likewise. That changed their energies by −0.03 eV at +4, 0.00 eV at +3, +0.05 eV at +2, +0.02 eV at +1, 0.00 eV at 0, 0.00 eV at −1 and +0.06 eV at −2. The results include those changes, while the structures and the relaxation that follows a capture are the first cell's. Any other charge takes the change of the nearest one that was repeated. Counting from the valence-band top, the first cell alone gave (+4/+3) at 1.35 eV; (+3/+2) at 1.69 eV; (+2/+1) at 2.63 eV; (+1/0) at 2.82 eV; (0/−2) at 4.47 eV.", "The level (0/−2) takes more than one electron at once (negative U), and there the charge −1 lies 0.26 eV higher.", "At a charge of +2, it has 4 O at 1.98 to 2.11 Å. At a charge of +1, with one unpaired electron and 63% of the atoms' spin on one Pd, it has 4 O at 2.04 to 2.37 Å. At a charge of +3, with one unpaired electron and 55% of the atoms' spin on one Pd, it has 6 O at 1.97 to 2.19 Å. At a charge of +4, it has 6 O at 1.97 to 2.04 Å. At a charge of 0, it has 4 O at 2.21 Å, 2 Zr at 2.67 Å and 2 Hf at 2.67 Å.", "At a charge of +2 the defect can capture an electron from the conduction-band bottom, which frees 2.70 eV. The atoms then rearrange, by 18.1 amu^½ Å in mass-weighted distance, and give 1.34 eV to phonons, so the emission peaks at 1.36 eV. Of that relaxation, 0.35 eV is the correction for the cell's size, mostly for the ions' polarisation beyond it. The motion and its forces are only those within the cell. An atom moves by 1.5 Å or more, even to the nearest copy of the final structure. Any error in HSE06's gap passes into these energies. One pair of parabolas doesn't describe so long a move, so the phonons' energy, the Huang–Rhys factor and the barrier can't be trusted. This isn't the light of a transition within Pd's own d or f shells, which wasn't calculated. The electron is taken from its band's edge, though by this method it first traps itself in this crystal, by 0.37 eV, which would lower the zero-phonon line by as much. In our tests of an earlier version of this method in GaN, emission peaks were 0.15 to 0.9 eV too low, or 4 to 26% of its gap.", "Where Pd has a partly filled d or f shell, its levels are less sure, since r²SCAN misplaces such a shell.", "With the Fermi level less than 1.19 eV above the valence-band top its energy is below zero, so it would form until it had pushed the Fermi level back.", "The size correction reaches 2.0 eV in the first supercell, so the energy at a charge of +4 is less sure. The charge +1 is stable by only 0.10 eV, which is within this method's error, so it may not be stable at all. Its structure at a charge of −2 isn't described here, and may differ by bonds that are broken or made. HSE06 often makes so wide a gap too narrow, by a few tenths of an eV or, in the widest, by over 2 eV, so levels may lie further from one edge or both than is given, and one just inside the true gap may be missed. The edges' error also passes into the formation energies of charged states, and of those with a shallow or localised carrier.", "The chemical potentials rest on energies at 0 K in r²SCAN, by our DFT code, of the elements, the host and any competing phases, each relaxed within its symmetry and searched for lower magnetic states in small cells. Those phases were picked from lists of known and predicted crystals by earlier calculations and learned potentials' estimates, so one may have been missed. Unmeasured cells that seem to be only the host with a little of the guest weren't counted."], "on HSE06": ["Our DFT code then relaxed the perfect cell and seven of the defect's structures in HSE06, on the same lattice. The perfect cell's atoms moved by up to 0.01 Å, which gained 0.09 eV, and the defect's structures were given the same moves beforehand. The valence-band top and the gap of 5.36 eV are HSE06's by our DFT code for the crystal's own cell, whose atoms were relaxed likewise, but on a k-mesh and with its symmetry kept. That widened the gap by 0.06 eV.", "At each structure's end our DFT code searched for a lower electronic state, with the net spin free. The atoms were held in that search, so it can miss a state that is lower only once they have moved. For the states that count it found none more than 0.03 eV lower.", "With r²SCAN, VASP also relaxed the states that are stable or nearly so in a larger supercell, of 144 atoms whose images lie 13.7 Å apart, and corrected them likewise. That changed their energies by −0.03 eV at +4, 0.00 eV at +3, +0.05 eV at +2, +0.02 eV at +1, 0.00 eV at 0, 0.00 eV at −1 and +0.06 eV at −2. HSE06 wasn't run in that cell, and its energies at those charges are given the same changes. Any other charge takes the change of the nearest one that was repeated.", "As the Fermi level rises through the gap, the defect's charge goes from +4 to +3, then +2, then +1, then 0, then −2. (+4/+3) lies 1.31 eV above the valence-band top and 4.05 eV below the conduction-band bottom. (+3/+2) lies 1.64 eV above the valence-band top and 3.72 eV below the conduction-band bottom. (+2/+1) lies 2.59 eV above the valence-band top and 2.76 eV below the conduction-band bottom. (+1/0) lies 2.93 eV above the valence-band top and 2.43 eV below the conduction-band bottom. (0/−2) lies 4.73 eV above the valence-band top and 0.63 eV below the conduction-band bottom. It takes more than one electron at once (negative U), and there the charge −1 lies 0.31 eV higher.", "Counting from the valence-band top, the study from r²SCAN's energies, in HSE06's gap of 5.30 eV on r²SCAN's structure, has (+4/+3) at 1.38 eV; (+3/+2) at 1.75 eV; (+2/+1) at 2.60 eV; (+1/0) at 2.80 eV; (0/−2) at 4.50 eV.", "At a charge of +2, it has 4 O at 1.96 to 2.09 Å. At a charge of +3, with one unpaired electron and 54% of the atoms' spin on one Pd, it has 6 O at 1.94 to 2.18 Å. At a charge of +1, with one unpaired electron and 66% of the atoms' spin on one Pd, it has 4 O at 2.05 to 2.35 Å. At a charge of +4, it has 6 O at 1.95 to 2.02 Å. At a charge of 0, it has 4 O at 2.20 Å, 2 Zr at 2.66 Å and 2 Hf at 2.67 Å.", "The defect's own relaxation in HSE06 gained 0.04 eV at +4, 0.03 eV at +3, 0.02 eV at +2, 0.01 eV at +1, 0.01 eV at 0, 0.01 eV at −1 and 0.01 eV at −2.", "At a charge of +2 the defect can capture an electron from the conduction-band bottom, which frees 2.76 eV. The atoms then rearrange, by 18.0 amu^½ Å in mass-weighted distance, and give 1.50 eV to phonons, so the emission peaks at 1.26 eV. Of that relaxation, 0.38 eV is the correction for the cell's size, mostly for the ions' polarisation beyond it. The motion and its forces are only those within the cell. An atom moves by 1.5 Å or more, even to the nearest copy of the final structure. Any error in HSE06's gap passes into these energies. One pair of parabolas doesn't describe so long a move, so the phonons' energy, the Huang–Rhys factor and the barrier can't be trusted. This isn't the light of a transition within Pd's own d or f shells, which wasn't calculated. This hybrid's light, as it's calculated here, wasn't checked against measurement.", "Where Pd has a partly filled d or f shell, its levels are less sure, since its starting structures and spins come from semilocal functionals, and a hybrid too can misplace such a shell.", "HSE06 often makes so wide a gap too narrow, by a few tenths of an eV or, in the widest, by over 2 eV, so levels may lie further from one edge or both than is given, and one just inside the true gap may be missed."], "on DD-RSH-CAM": ["Our DFT code then relaxed the perfect cell and seven of the defect's structures in DD-RSH-CAM, on the same lattice. The perfect cell's atoms moved by up to 0.02 Å, which gained 0.13 eV, and the defect's structures were given the same moves beforehand. The valence-band top and the gap of 6.52 eV are DD-RSH-CAM's by our DFT code for the crystal's own cell, whose atoms were relaxed likewise, but on a k-mesh and with its symmetry kept. That widened the gap by 0.09 eV. DD-RSH-CAM's share of exact exchange falls from 100% at short range to 22% at long range, which is the inverse of the crystal's electronic permittivity, and is half way between at 0.3 Å. Where a band edge is made of d levels whose shell isn't full, DD-RSH-CAM's gap can be far too wide: by 1 to 3 eV in the monoxides from MnO to NiO (Liu et al., 2020, J. Phys.: Condens. Matter 32, 015502). In our tests it is 0.7 eV too wide in TiO₂, whose shell is empty, and in LiCoO₂, whose cobalt has no moment, it is 6.5 eV where HSE06 gives 4.2.", "At each structure's end our DFT code searched for a lower electronic state, with the net spin free. The atoms were held in that search, so it can miss a state that is lower only once they have moved. For the states that count it found none more than 0.03 eV lower.", "With r²SCAN, VASP also relaxed the states that are stable or nearly so in a larger supercell, of 144 atoms whose images lie 13.7 Å apart, and corrected them likewise. That changed their energies by −0.03 eV at +4, 0.00 eV at +3, +0.05 eV at +2, +0.02 eV at +1, 0.00 eV at 0, 0.00 eV at −1 and +0.06 eV at −2. DD-RSH-CAM wasn't run in that cell, and its energies at those charges are given the same changes. Any other charge takes the change of the nearest one that was repeated.", "As the Fermi level rises through the gap, the defect's charge goes from +4 to +3, then +2, then +1, then 0, then −2. (+4/+3) lies 1.86 eV above the valence-band top and 4.66 eV below the conduction-band bottom. (+3/+2) lies 2.34 eV above the valence-band top and 4.18 eV below the conduction-band bottom. (+2/+1) lies 3.22 eV above the valence-band top and 3.30 eV below the conduction-band bottom. (+1/0) lies 3.88 eV above the valence-band top and 2.64 eV below the conduction-band bottom. (0/−2) lies 5.62 eV above the valence-band top and 0.90 eV below the conduction-band bottom. It takes more than one electron at once (negative U), and there the charge −1 lies 0.28 eV higher.", "Counting from the valence-band top, the study from r²SCAN's energies, in HSE06's gap of 5.3 eV, has (+4/+3) at 1.38 eV; (+3/+2) at 1.75 eV; (+2/+1) at 2.60 eV; (+1/0) at 2.80 eV; (0/−2) at 4.50 eV. That puts (+4/+3) 3.91 eV, (+3/+2) 3.55 eV, (+2/+1) 2.70 eV, (+1/0) 2.50 eV and (0/−2) 0.80 eV below HSE06's conduction-band bottom.", "At a charge of +2, it has 4 O at 1.95 to 2.09 Å. At a charge of +3, with one unpaired electron and 55% of the atoms' spin on one Pd, it has 6 O at 1.94 to 2.17 Å. At a charge of +1, with one unpaired electron and 69% of the atoms' spin on one Pd, it has 6 O at 2.05 to 2.49 Å. At a charge of +4, it has 6 O at 1.94 to 2.01 Å. At a charge of 0, it has 4 O at 2.20 Å, 2 Zr at 2.66 Å and 2 Hf at 2.67 Å.", "The defect's own relaxation in DD-RSH-CAM gained 0.14 eV at +4, 0.09 eV at +3, 0.05 eV at +2, 0.04 eV at +1, 0.01 eV at 0, 0.01 eV at −1 and 0.04 eV at −2.", "At a charge of +2 the defect can capture an electron from the conduction-band bottom, which frees 3.30 eV. The atoms then rearrange, by 17.8 amu^½ Å in mass-weighted distance, and give 1.61 eV to phonons, so the emission peaks at 1.69 eV. Of that relaxation, 0.38 eV is the correction for the cell's size, mostly for the ions' polarisation beyond it. The motion and its forces are only those within the cell. An atom moves by 1.5 Å or more, even to the nearest copy of the final structure. Any error in DD-RSH-CAM's gap passes into these energies. One pair of parabolas doesn't describe so long a move, so the phonons' energy, the Huang–Rhys factor and the barrier can't be trusted. This isn't the light of a transition within Pd's own d or f shells, which wasn't calculated. This hybrid's light, as it's calculated here, wasn't checked against measurement.", "Where Pd has a partly filled d or f shell, its levels are less sure, since its starting structures and spins come from semilocal functionals, and a hybrid too can misplace such a shell."]}, "run_times": ["HSE06 single point, with a search for lower states, in our DFT code, 2 runs (72 to 73 atoms): 493 to 981 s each on 8 vCPUs (AMD EPYC, Intel Xeon).", "HSE06 relaxation, with a search for lower states, in our DFT code, 9 runs (72 to 73 atoms): 308 to 2,304 s each on 8 vCPUs (AMD EPYC, Intel Xeon).", "HSE06 band edges of the host in our DFT code (6 atoms): 9 s on 16 vCPUs (AMD EPYC).", "HSE06 relaxation of the host's own cell in our DFT code (6 atoms): 38 s on 8 vCPUs (Intel Xeon).", "HSE06 band edges of the host in our DFT code (6 atoms): 15 s on 8 vCPUs (AMD EPYC).", "DD-RSH-CAM single point, with a search for lower states, in our DFT code, 2 runs (72 to 73 atoms): 762 to 1,983 s each on 8 vCPUs (AMD EPYC, Intel Xeon).", "DD-RSH-CAM relaxation, with a search for lower states, in our DFT code, 9 runs (72 to 73 atoms): 475 to 4,160 s each on 8 vCPUs (AMD EPYC, Intel Xeon).", "DD-RSH-CAM band edges of the host in our DFT code (6 atoms): 15 s on 16 vCPUs (AMD EPYC).", "DD-RSH-CAM relaxation of the host's own cell in our DFT code (6 atoms): 37 s on 8 vCPUs (AMD EPYC).", "DD-RSH-CAM band edges of the host in our DFT code (6 atoms): 45 s on 8 vCPUs (Intel Xeon).", "HSE06 single point of a reference in our DFT code (1 atoms): 21 s on 8 vCPUs (AMD EPYC).", "r²SCAN single point, with a search for lower states, in our DFT code, 7 runs (72 to 73 atoms): 51 to 431 s each on 8 vCPUs (AMD EPYC, Intel Xeon).", "r²SCAN single point of a reference in our DFT code (1 atoms): 3 s on 8 vCPUs (AMD EPYC).", "G₀W₀ of the host in our DFT code (6 atoms): 7 s on 16 vCPUs (AMD EPYC).", "G₀W₀ of a doped supercell in our DFT code, 4 runs (73 atoms): 74 to 126 s each on 16 vCPUs (AMD EPYC, Intel Xeon)."]}